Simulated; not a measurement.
{"formula": "AlF3", "space_group": "Pm-3m", "property": "phonon spectrum", "method": {"name": "harmonic phonons by finite displacements in r²SCAN", "program": "Our DFT code for the forces and phonopy 4.13 for the interpolation, with our own scripts for the force constants and sums", "known_error": "In our tests of r²SCAN, 11 of 136 crystals with a measured structure had an imaginary mode, and in 7 crystals whose lowest mode was at 20i to 73i cm⁻¹, VASP's lay within 9 cm⁻¹ of it."}, "notes": ["The force constants are from frozen waves at 14 distinct wavevectors, on a superlattice that is at least 20 Å across.", "The LO–TO splitting is from Born charges and ε∞ found by perturbation theory in our DFT code with r²SCAN.", "The optical frequencies at Γ are without the shift of the longitudinal modes.", "The zone's boundary is listed only where a wave doubles the cell.", "The dispersion's lines are in the reciprocal axes of the conventional cell, and run from Γ up to the wave that doubles the primitive cell. A point with * is interpolated, which is least sure for the lowest branches, and can make a real mode imaginary. At ζ = 0 the longitudinal modes have their shift for that direction.", "A negative frequency is an imaginary one.", "The remaining notes are on the crystal's structure and ground state.", "A real form can lie above another if it is made at high pressure or temperature. DFT can also misrank two forms, as r²SCAN puts rutile above anatase, and hcp Co above bcc.", "The gap of a halide in r²SCAN is typically 25 to 35% too narrow, by our tests."], "caution": "Some of these results are doubtful; see the notes after them.", "values": {"has_imaginary_modes": true, "most_imaginary_frequency_cm-1": -62, "most_imaginary_at": "R", "highest_frequency_cm-1": 814, "optical_frequencies_at_gamma_cm-1": [229, 229, 229, 334, 334, 334, 665, 665, 665], "highest_longitudinal_frequency_at_gamma_cm-1": 814, "frequencies_at_zone_boundary_cm-1": {"R": [-62, -62, -62, 363, 363, 363, 489, 489, 549, 549, 549, 729], "M": [-62, 244, 254, 254, 256, 256, 366, 491, 574, 574, 655, 690], "X": [127, 127, 234, 257, 257, 273, 308, 308, 620, 641, 660, 660]}, "dispersion_cm-1": {"(ζ, 0, 0)": {"ζ = 0": [0, 0, 0, 229, 229, 229, 334, 334, 430, 666, 666, 814], "ζ = 1/8*": [50, 50, 116, 230, 231, 231, 332, 332, 442, 665, 665, 802], "ζ = 1/4": [92, 92, 208, 231, 238, 238, 324, 324, 479, 663, 663, 765], "ζ = 3/8*": [118, 118, 233, 250, 250, 259, 313, 313, 547, 661, 661, 707], "ζ = 1/2": [127, 127, 234, 257, 257, 273, 308, 308, 620, 641, 660, 660]}, "(ζ, ζ, 0)": {"ζ = 0": [0, 0, 0, 229, 229, 229, 334, 334, 430, 666, 666, 814], "ζ = 1/8*": [72, 104, 139, 220, 233, 244, 330, 356, 440, 648, 664, 803], "ζ = 1/4": [140, 144, 212, 222, 243, 297, 314, 427, 473, 604, 661, 771], "ζ = 3/8*": [75, 200, 240, 248, 252, 288, 350, 489, 532, 567, 657, 723], "ζ = 1/2": [-62, 244, 254, 254, 256, 256, 366, 491, 574, 574, 655, 690]}, "(ζ, ζ, ζ)": {"ζ = 0": [0, 0, 0, 229, 229, 229, 334, 334, 430, 666, 666, 814], "ζ = 1/8": [111, 111, 163, 211, 245, 245, 355, 355, 438, 648, 648, 804], "ζ = 1/4": [141, 141, 158, 288, 297, 297, 415, 415, 466, 602, 602, 779], "ζ = 3/8": [69, 79, 79, 347, 347, 349, 473, 473, 517, 559, 559, 748], "ζ = 1/2": [-62, -62, -62, 363, 363, 363, 489, 489, 549, 549, 549, 729]}}, "density_of_states": {"bin_width_cm-1": 50, "percent_of_modes": [1, 3, 9, 9, 10, 9, 13, 6, 3, 5, 5, 8, 7, 4, 5, 3, 0], "percent_imaginary": 0.9}, "mean_frequency_cm-1": null, "zero_point_energy_meV_per_atom": null, "vibrational_entropy_J_per_K_mol_atoms": null, "isochoric_heat_capacity_J_per_K_mol_atoms": null}, "structure": {"cell": {"a": 3.596}, "sites": [["Al", "1a", 0, 0, 0], ["F", "3d", 0.5, 0, 0]], "relaxed_in": "r²SCAN", "starting_structure": "a calculated one from the Materials Project"}, "ground_state": {"method": "r²SCAN", "program": "our DFT code", "energy_above_hull_meV_per_atom": 10, "magnetic_order": "none"}, "notes_on_the_results": {"notes": ["There are imaginary modes at 3 of the 14 wavevectors that were calculated. The lowest calculated mode is 62i cm⁻¹ at R. It has 100% of its kinetic energy on F. F moves furthest. So the crystal would distort at 0 K, unless zero-point motion prevents it. Heat can make such a structure stable, which harmonic phonons can't show.", "The sums over the modes don't count as values, since they need every mode to be real. With every imaginary mode, which is 0.9% of all, taken as a real one of the same size, the sums over the zone give a mean frequency of 380 cm⁻¹, a zero-point energy of 70.6 meV per atom, and at 298 K an entropy of 17.9 and a heat capacity of 18.6 J/(K·mol of atoms).", "The remaining notes are on the crystal's structure and ground state.", "The crystal's relaxation began in space group P321 with 12 atoms in the primitive cell, and ended within 0.03 Å of the higher symmetry of space group Pm-3m.", "The crystal lies 10 meV per atom above another structure of this formula, a measured one (COD 1000467) in space group R-3c."]}, "run_times": {"this_property": ["Our DFT code, r²SCAN single point, 9 runs: from 4 s (4 atoms, 8×8×8 k-mesh) to 14 s (8 atoms, 256 k-points) on 4 vCPUs (AMD EPYC), summing to 1.7 min.", "Our DFT code, r²SCAN single point, 24 runs: from 8 s (16 atoms, 128 k-points) to 17 s (32 atoms, 64 k-points) on 16 vCPUs (AMD EPYC), summing to 4.9 min.", "Our DFT code, r²SCAN DFPT permittivity and Born charges with their ground state (4 atoms, 256 k-points, further k-points of its own for the field's response): 5 s on 4 vCPUs (AMD EPYC).", "phonopy, phonon spectrum and thermal properties from given force constants (4 atoms): 2 s on 4 vCPUs (Intel Xeon).", "phonopy, phonon density of states from given force constants (4 atoms): 3 s on 4 vCPUs (AMD EPYC).", "phonopy, phonon dispersion from given force constants (4 atoms): 2 s on 4 vCPUs (AMD EPYC).", "Together these used 85 vCPU-minutes."]}}